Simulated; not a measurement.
{"formula": "Sr3Fe2PtO9", "space_group": "P-3m1", "property": "plasma frequency and Fermi velocity", "method": {"name": "r²SCAN+U (U = 2.5 eV on Fe)", "program": "The DFT code and BoltzTraP2 26.3.1", "known_error": "In our tests on 28 metals, its plasma frequencies missed the measured ones by 13% in the median and were mostly too high, most of all in the magnets Fe and FeSn, at 1.7 and 2.6 times the measured."}, "notes": ["BoltzTraP2 interpolated the bands from 394 irreducible k-points. The sums over the Fermi surface are at 300 K, without spin–orbit coupling. The plasma frequency is Drude's, unscreened. All electrons are taken to have one mean free path λ, which isn't calculated. Correlations that make electrons heavier are left out.", "These figures depend on the U, and this method can leave a real Mott insulator metallic.", "These are the figures of the magnetic order that is given, and can change much with that order.", "The remaining notes are on the crystal's structure and ground state.", "The magnetic orders were compared without spin–orbit coupling, which is strong on Pt, and can change which is lowest.", "r²SCAN+U can choose the wrong magnetic order, or give one to a crystal that really has none."], "caution": "The crystal's structure or ground state is in some doubt; see the notes after the results.", "structure": {"cell": {"a": 5.523, "c": 6.797}, "sites": [["Sr", "1a", 0, 0, 0], ["Sr", "2d", "1/3", "2/3", 0.3313], ["Fe", "2d", "1/3", "2/3", 0.8394], ["Pt", "1b", 0, 0, 0.5], ["O", "3e", 0.5, 0, 0], ["O", "6i", 0.1675, 0.8325, 0.6679]], "relaxed_in": "r²SCAN+U (U = 2.5 eV on Fe)", "starting_structure": "a calculated one from the Alexandria database"}, "values": {"plasma_frequency_eV": 1.93, "rms_fermi_velocity_1e5_m_per_s": 2.12, "resistivity_times_mean_free_path_1e-16_ohm_m2": 31.8, "lowest_plasma_frequency_eV": 1.42, "highest_plasma_frequency_eV": 2.14, "resistivity_times_mean_free_path_along_best_axis_1e-16_ohm_m2": 25.8, "resistivity_times_mean_free_path_along_worst_axis_1e-16_ohm_m2": 59.1, "spin_polarisation_of_current_percent": -16}, "ground_state": {"method": "r²SCAN+U", "program": "dft", "energy_above_hull_meV_per_atom": 24, "magnetic_order": "ferromagnetic", "kind_of_order_is_decided_in_this_method": false}, "notes_on_the_results": {"notes": ["The plasma frequency is 2.14 eV in the ab plane and 1.42 along c, with a root mean square of 1.93.", "The resistivity times λ is 25.8 × 10⁻¹⁶ Ω m² in the ab plane and 59.1 along c, with a harmonic mean of 31.8.", "The mean plasma frequency is 1.25 eV for the majority spin and 1.47 eV for the minority spin, which add in squares. In these sums the two spins have 0.06 and 0.32 states per eV and atom, with root-mean-square velocities of 3.35 and 1.77 × 10⁵ m/s. With one relaxation time, the current's spin polarisation is 16%, in favour of the minority spin.", "The remaining notes are on the crystal's structure and ground state.", "The magnetic order is undecided, since the lowest states are too close to rank with confidence.", "The ground state's Fermi level lies about 0.7 eV below a gap of about 0.6 eV, with 2 holes between them for every 15 atoms.", "The crystal comes out as a metal with its U, which suits insulators: a U favours moments, and an order of charges or orbitals that would open a gap can be missed."]}, "run_times": {"this_property": ["r²SCAN+U single point with band energies, 5 runs (15 atoms, 486 k-points, spin-polarised): from 18 s (bands at 60 k-points) to 50 s (bands at 320 k-points) on 16 vCPUs (AMD EPYC), summing to 3.0 min.", "BoltzTraP2, band interpolation and Boltzmann transport, 3 runs (15 atoms, 9 bands): from 3 s (60 irreducible k-points) to 5 s (394 irreducible k-points) on 4 vCPUs (AMD EPYC), summing to 12 s.", "Together these used 49 vCPU-minutes."]}}